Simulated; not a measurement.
{"material": "amorphous Si₆₆Ca₃₄ oxynitride with 52% N", "nominal_atomic_percent": {"Ca": 14.67, "N": 29.56, "O": 27.29, "Si": 28.48}, "how_its_cells_were_made": "The learned potential PET-MAD-S 1.6 cooled 6 melts of about 102 atoms (starting temperature 3500 to 4200 K) at 77 to 92 K/ps, with its pressure corrected to DFT's, to 45% of their starting temperature, and then to 300 K in a few ps. VASP, in r²SCAN+rVV10 without spin, then relaxed each glass's atoms and volume at 0 K. Springs kept the hot anions from pairing. So fast a quench leaves more disorder than a real glass has, and the composition may really crystallise or unmix.", "cell": "Number 5 of 6. One cell's values scatter about the glass's.", "atoms_in_the_cell": {"Ca": 15, "N": 30, "O": 28, "Si": 29}, "structure": {"method": "A learned potential's quench, last relaxed in r²SCAN+rVV10 by our DFT code.", "cubic_cell_side_angstrom": 11.062, "positions_angstrom": {"Ca": [[1.52, 9.94, 1.63], [10.13, 10.19, 10.2], [0.58, 6.76, 2.63], [7.83, 1.47, 10.27], [3.94, 7.82, 1.76], [6.63, 5.59, 7.43], [2.92, 3.82, 9.8], [4.75, 5.5, 4.16], [5.6, 2.38, 1.75], [9.99, 4.36, 10.16], [10.73, 2.03, 7.63], [1.53, 4.22, 5.23], [9.1, 7.19, 0.37], [8.3, 4.55, 2.27], [5.92, 8.59, 5.45]], "N": [[6.53, 9.25, 1.44], [0.33, 6.4, 9.53], [5.18, 10.01, 7.35], [10.59, 3.0, 5.28], [4.68, 9.27, 10.08], [0.04, 5.84, 6.73], [4.05, 1.24, 6.23], [10.37, 9.09, 3.07], [10.21, 7.11, 4.85], [1.09, 3.35, 0.32], [6.48, 7.7, 8.43], [5.17, 4.38, 10.96], [1.65, 9.38, 9.8], [6.08, 0.46, 0.45], [10.12, 10.63, 5.75], [2.25, 10.48, 7.29], [1.85, 1.3, 9.57], [8.26, 7.21, 2.67], [2.21, 7.37, 5.69], [7.18, 0.2, 5.62], [8.86, 0.13, 0.97], [1.22, 9.92, 4.95], [8.37, 4.98, 5.7], [2.56, 5.51, 7.83], [10.61, 0.67, 3.33], [8.35, 2.46, 4.25], [6.67, 1.16, 8.33], [7.26, 3.82, 8.98], [7.95, 9.78, 7.43], [10.15, 2.75, 2.17]], "O": [[8.67, 7.08, 7.24], [0.05, 10.84, 8.16], [2.33, 8.31, 3.16], [1.08, 4.52, 3.02], [5.6, 7.64, 3.5], [4.74, 6.61, 6.28], [0.36, 0.66, 0.73], [8.92, 8.48, 9.61], [3.75, 5.65, 2.04], [10.42, 5.27, 1.29], [8.51, 2.61, 7.0], [8.19, 8.93, 4.81], [0.22, 8.54, 7.07], [5.68, 2.17, 4.28], [0.5, 3.92, 8.49], [3.82, 9.59, 5.2], [3.75, 10.04, 1.27], [5.93, 6.77, 1.13], [0.22, 8.15, 0.61], [7.05, 0.5, 2.95], [3.76, 3.77, 5.14], [7.96, 5.41, 10.96], [2.66, 7.36, 10.76], [6.02, 4.54, 2.53], [5.91, 3.3, 6.65], [7.43, 3.09, 0.61], [10.2, 1.92, 9.94], [3.68, 7.98, 8.26]], "Si": [[6.87, 4.23, 10.58], [3.76, 10.75, 6.53], [0.58, 10.09, 6.63], [9.22, 8.1, 3.76], [1.64, 10.89, 8.82], [7.0, 2.69, 7.78], [7.28, 10.83, 1.5], [0.3, 3.95, 1.71], [1.0, 7.65, 10.35], [5.25, 8.76, 8.52], [5.18, 10.11, 0.49], [0.48, 7.34, 6.02], [7.08, 1.32, 4.34], [10.07, 2.22, 3.86], [10.1, 1.01, 1.71], [8.52, 10.17, 5.89], [9.47, 6.13, 6.14], [0.88, 5.48, 8.2], [4.74, 2.58, 5.63], [5.16, 5.29, 1.33], [8.91, 3.4, 5.61], [8.06, 8.26, 8.26], [0.68, 1.89, 10.62], [3.28, 6.74, 6.99], [10.8, 10.28, 4.18], [6.69, 7.73, 2.27], [2.46, 8.82, 4.69], [6.63, 10.98, 7.28], [3.16, 8.61, 9.8]]}}, "density": {"method": "The volume that VASP's r²SCAN+rVV10 gave after the learned potential's quench.", "known_error": "It was 4% from the measured density (root mean square) in 45 oxide glasses and dense films.", "g_per_cm3": 2.8}, "thermal_conductivity": {"method": "Calculated by the harmonic theory of Allen and Feldman, in r²SCAN+rVV10 without spin, by our plane-wave PAW DFT code. That relaxed the cell's atoms again at its volume, to 0.003 eV/Å, and found its force constants by perturbation theory, at 500 eV and Γ. They were interpolated to 4×4×4 wavevectors, with the long-ranged forces of the Born charges. A mode's diffusivity sums its couplings to the others by the heat flux, and we gave that sum's delta function a Gaussian's standard deviation of 1.4 meV, which is four spacings of the lower half of the modes. The modes have Bose–Einstein statistics, and the structure is frozen at every temperature. Anharmonicity, the long free paths of sound waves, any electrons' heat and a film's interfaces are left out.", "known_error": "It usually reads low, and it failed its check on films. For about 55 bulk oxide glasses at room temperature, it gave a median 0.8 of the measured value, and 0.65 to 1.1 for eight in ten. About a quarter of those were measured as diffusivities, which we multiplied by our own heat capacities. For 19 oxide and nitride films the median was 0.8 too, but that range was 0.5 to 1.6, and it predicted the changes between one laboratory's films no better than assuming none. In–Zn and In–Ga–Zn oxides read 0.45 to 0.75, and no oxide of Hf or Zr could be checked. Other temperatures are nearly unchecked, and the cold values can be much lower still, as Si₃N₄'s was at 100 K.", "at_300_k_w_per_m_k": 0.903, "along_x_y_and_z_at_300_k_w_per_m_k": [0.874, 0.94, 0.896], "by_temperature_w_per_m_k": {"100 K": 0.429, "150 K": 0.617, "200 K": 0.745, "250 K": 0.836, "300 K": 0.903, "400 K": 0.993, "500 K": 1.05, "600 K": 1.08}}, "dielectric_response": {"method": "Perturbation theory in r²SCAN+rVV10 by our DFT code, on a shifted 2×2×2 mesh, with the ions' part from the harmonic modes at Γ. One soft mode can dominate that part in a cell.", "known_error": "These weren't themselves checked against measurements. In 356 oxide cells both constants were a median 2% above those of a method in VASP, whose static constant erred by about 25% against measured oxides. That one was 1.6 to 1.8 times too high for five of nine films with much La or Zr, and only 0.4 to 0.6 of the four highest measured constants, those of Nb₂O₅, SrTa₂O₆, LaLuO₃ and a bismuth borate.", "electronic_dielectric_constant": 3.26, "static_dielectric_constant": 8.9, "mean_born_charges_e": {"Ca": 2.41, "N": -2.26, "O": -2.0, "Si": 3.02}}, "run_times": ["r²SCAN+rVV10 relaxation, perturbation theory with a field and Allen–Feldman sums in our DFT code (102 atoms): 452 s on 16 vCPUs (AMD EPYC)."]}